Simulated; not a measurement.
{"material": "amorphous SiO₂/largely crystalline HfO₂ with an oxide layer of Gd, at 3.6×10¹⁴ cations/cm²", "family": "thinner and thicker dipole layers between amorphous silica and largely crystalline hafnia", "design": {"dopant": "Gd", "codopant": null, "share": 50, "cations": 4}, "added_cations_1e14_per_cm2": {"Gd": 3.63}, "method": "Learned potentials made this structure. NEP89 quenched the two films, and PET-MAD relaxed them, and then, with every mass set to 25 u, melted the middle of the stack at 5000 K, held it at 3200 K for 4.5 ps, cooled it to 1400 K in 9 ps and then to 100 K, and relaxed it. r²SCAN in VASP at 420 eV (PAW, Γ point, dipole correction) then relaxed it for up to 12 steps, towards 0.12 eV/Å. Atoms tagged 0 stayed where the potentials put them, and those tagged 2 moved as one body. A threshold shift is the vacuum step of a blank, which is the same stack with a layer of HfO₂, less this stack's. The learned potential is poor for open 4f shells, so it melted Y in place of Gd, and only the DFT relaxation tells the two apart. There Gd is trivalent, with its 4f electrons held in the core, so their levels are left out of the gap. Our DFT code has no PAW file of Eu, Gd or Yb with 4f in the core, so VASP calculated these cells. The undoped ones are our DFT code's. The blank's layer has as many cations as this one. What HSE06 adds to the blank is taken from a blank with eight. No cell was tested for whether bonds still join the silica to the hafnia.", "check_against_measurements": "At this dose the method failed its check. With La, Al and Y, mean shifts from the blank were 0.165 V off, where predicting no shift gives 0.166, though the three came out in the measured order. From the stack with no layer, which wasn't the check's zero, they were 0.05 V off. The measured values were interpolated or scaled from other doses, and the other elements and quantities are unchecked at this one. Measured with Gd alone, in other stacks: about −0.35 V from a cap of unknown dose, though +0.11 V without the gate's silicon overlayer (Caraveo-Frescas et al., Applied Physics Letters, 2012).", "limits": "There is no silicon channel, gate metal or fixed charge, and the layer was put at the interface by hand. The potentials have no explicit long-range electrostatics. PET-MAD's energies favour large dipoles more than r²SCAN's do, so it probably exaggerates differences between layers. The slab's free faces can set its gap. The melt's height is fixed by an assumed volume for each oxide, which the added thickness mostly repeats.", "note": "This is one small glass. Its step scatters from glass to glass by 0.6 to 1.2 V, depending on the layer, so only the mean of many is a prediction. A state's shares are of its weight inside VASP's PAW spheres, and another division would give other shares.", "zero_of_the_shifts": "The blank only adds HfO₂ to HfO₂, which should shift nothing, yet its vacuum step lies 0.21 ± 0.05 V from that of the stack with no layer, for an unknown cause. So the zero of these shifts is unsure by about that much, and those from the blank were mostly more negative than the measured ones.", "threshold_shift_of_all_cells_V": {"mean": -0.266, "standard_error": 0.08, "cells": 127, "mean_from_the_stack_with_no_layer": -0.051}, "r2SCAN": {"vacuum_step_hafnia_less_silica_eV": 0.441, "slab_gap_eV": 2.239, "highest_filled_state_shares": {"O": 0.94, "Si": 0.0, "Hf": 0.05, "Gd": 0.01}, "lowest_empty_state_shares": {"O": 0.51, "Si": 0.49, "Hf": 0.01, "Gd": 0.0}, "threshold_shift_V": -1.358, "largest_force_left_eV_per_angstrom": 0.258, "dopants": {"Gd": {"effective_coordination_number": 6.15, "oxygen_bond_angstrom": 2.291, "share_of_its_oxygens_on_Si": 0.15, "share_of_its_oxygens_on_Hf": 0.85}}, "Si_O_Si_bridges": 44, "oxygens_on_one_Si": 7, "O_O_bonds": 0}, "structure_from_the_learned_potentials": {"cell_angstrom": [10.5, 10.5, 28.0], "elements": "O Si O O O O O O Si Si O O O Si O O O Si O O Si O O O Si Si O Si Si Si Si O O O O O O Si Si O Si O Si O O O O O Si Si O O O Si O O O Si O O Si O Si O O Si Si O O O O O Hf O O O Hf O O O O O O O O O Hf O Hf O O O O O O O Hf O O O O O Hf O Hf O O O Hf O Hf Hf Hf O O O Hf O Hf Hf O O O Hf Hf O Hf O Hf O O Hf O O O Hf O Hf Hf Hf O Hf O O O O O Gd O O Gd O Gd Gd", "tags": "1100001100011111010100011011000110001000100101011100010010010101011010002121112222112222121221221112211112122222121211112112212221221111121221111111111111", "positions_angstrom": [[8.882, 4.11, 12.574], [0.746, 1.118, 9.235], [7.84, 9.416, 5.752], [8.157, 5.403, 7.542], [1.144, 0.239, 5.999], [3.814, 4.537, 5.74], [7.151, 9.268, 10.545], [6.582, 1.036, 9.819], [5.002, 1.686, 6.275], [2.759, 5.348, 6.702], [5.724, 2.92, 5.529], [3.999, 2.309, 14.849], [4.627, 9.882, 10.411], [4.306, 9.66, 12.027], [9.383, 2.327, 14.924], [5.704, 8.983, 12.641], [7.448, 3.324, 9.05], [8.617, 5.083, 11.357], [1.737, 1.59, 8.121], [7.137, 0.599, 12.793], [8.158, 5.497, 5.914], [0.932, 2.723, 5.801], [3.029, 6.828, 6.121], [9.401, 4.762, 9.94], [9.703, 8.006, 11.784], [9.995, 9.21, 8.805], [9.99, 8.67, 10.304], [0.84, 1.176, 12.255], [6.322, 9.556, 6.318], [4.019, 7.942, 6.737], [8.679, 4.283, 8.592], [4.896, 5.773, 10.178], [9.017, 6.591, 11.66], [1.177, 5.092, 6.601], [6.14, 9.698, 7.936], [0.122, 8.522, 5.756], [1.954, 8.537, 14.767], [4.744, 5.787, 8.599], [5.435, 4.437, 5.983], [9.903, 0.354, 8.854], [5.523, 4.607, 11.155], [5.652, 0.36, 5.658], [0.051, 3.935, 6.379], [5.107, 4.538, 12.67], [9.838, 3.474, 7.774], [5.207, 3.235, 10.263], [8.956, 8.503, 7.792], [1.151, 10.201, 12.78], [1.719, 8.739, 13.204], [6.12, 2.434, 9.198], [4.578, 7.365, 8.173], [5.369, 8.294, 5.905], [9.338, 4.465, 5.425], [7.225, 9.594, 12.185], [8.583, 6.984, 5.514], [2.973, 9.179, 6.646], [1.362, 1.258, 10.642], [1.333, 9.26, 6.603], [5.412, 1.902, 7.82], [1.881, 2.137, 13.04], [9.041, 8.372, 6.17], [3.974, 0.538, 12.915], [1.845, 1.586, 6.502], [8.633, 8.917, 12.6], [5.596, 4.886, 7.546], [2.944, 1.381, 14.041], [6.076, 10.027, 9.579], [3.397, 1.702, 6.092], [0.59, 7.764, 12.568], [3.217, 5.222, 8.285], [0.969, 8.95, 8.16], [6.674, 5.241, 5.285], [6.515, 7.715, 22.289], [1.283, 2.16, 18.308], [10.471, 5.977, 22.662], [2.097, 0.764, 15.284], [5.914, 0.537, 14.714], [9.396, 2.508, 19.047], [2.413, 9.473, 22.71], [5.218, 9.464, 22.659], [2.731, 4.217, 20.886], [0.012, 4.228, 20.699], [4.146, 9.426, 19.163], [6.56, 9.484, 18.583], [2.414, 5.967, 22.703], [7.987, 0.718, 20.898], [6.513, 0.716, 22.286], [7.659, 9.469, 22.715], [0.137, 4.067, 18.499], [0.018, 0.72, 20.702], [3.737, 0.644, 17.321], [10.463, 2.48, 22.653], [2.737, 0.718, 20.894], [9.365, 9.454, 19.117], [5.268, 7.71, 20.7], [7.99, 7.722, 20.904], [2.671, 9.591, 16.396], [1.772, 4.313, 17.231], [3.936, 7.96, 16.992], [5.261, 4.214, 20.693], [2.407, 2.472, 22.704], [6.396, 0.803, 16.63], [5.384, 0.667, 18.544], [6.747, 4.536, 16.675], [2.939, 2.495, 17.253], [0.02, 7.734, 20.71], [4.091, 5.998, 15.248], [7.984, 4.224, 20.892], [3.852, 5.967, 21.176], [7.654, 2.469, 22.704], [9.102, 5.972, 21.188], [1.264, 4.221, 22.282], [3.117, 5.897, 17.06], [5.267, 0.711, 20.698], [9.204, 0.67, 17.048], [5.216, 5.96, 22.654], [5.341, 7.83, 18.587], [7.004, 9.389, 14.906], [0.067, 7.827, 18.526], [8.03, 5.967, 17.48], [5.212, 2.468, 22.651], [6.716, 5.913, 18.965], [1.532, 6.858, 17.741], [1.269, 7.722, 22.292], [1.264, 0.721, 22.287], [4.115, 5.956, 18.864], [3.853, 9.468, 21.181], [7.659, 5.966, 22.713], [9.097, 2.473, 21.179], [6.556, 2.448, 18.596], [10.469, 9.48, 22.673], [3.848, 2.468, 21.174], [4.011, 2.553, 19.018], [7.066, 5.043, 11.0], [6.559, 7.421, 16.845], [8.453, 2.329, 13.34], [9.804, 1.452, 12.109], [6.509, 4.217, 22.281], [10.418, 0.661, 18.55], [9.106, 9.473, 21.193], [2.738, 7.72, 20.897], [5.593, 4.17, 18.563], [1.15, 9.621, 17.803], [9.564, 5.966, 19.057], [6.749, 2.493, 14.555], [3.124, 8.6, 12.333], [4.273, 4.024, 16.971], [7.93, 9.422, 16.894], [4.381, 9.804, 15.15], [9.317, 4.378, 17.091], [5.229, 4.14, 14.833], [9.227, 7.608, 17.054], [8.051, 2.536, 16.677], [5.267, 7.867, 15.099]]}, "structure_after_r2SCAN": {"cell_angstrom": [10.5, 10.5, 28.0], "elements": "O Si O O O O O O Si Si O O O Si O O O Si O O Si O O O Si Si O Si Si Si Si O O O O O O Si Si O Si O Si O O O O O Si Si O O O Si O O O Si O O Si O Si O O Si Si O O O O O Hf O O O Hf O O O O O O O O O Hf O Hf O O O O O O O Hf O O O O O Hf O Hf O O O Hf O Hf Hf Hf O O O Hf O Hf Hf O O O Hf Hf O Hf O Hf O O Hf O O O Hf O Hf Hf Hf O Hf O O O O O Gd O O Gd O Gd Gd", "tags": "1100001100011111010100011011000110001000100101011100010010010101011010002121112222112222121221221112211112122222121211112112212221221111121221111111111111", "positions_angstrom": [[8.927, 3.994, 12.488], [0.832, 0.997, 9.275], [7.84, 9.416, 5.752], [8.157, 5.403, 7.542], [1.144, 0.239, 5.999], [3.814, 4.537, 5.74], [7.296, 9.205, 10.432], [6.62, 1.012, 9.803], [5.002, 1.686, 6.275], [2.759, 5.348, 6.702], [5.724, 2.92, 5.529], [4.319, 2.126, 14.643], [4.72, 9.764, 10.312], [4.423, 9.506, 11.909], [9.72, 1.972, 14.519], [5.838, 8.807, 12.46], [7.448, 3.324, 9.05], [8.661, 5.047, 11.342], [1.737, 1.59, 8.121], [7.261, 0.511, 12.553], [8.158, 5.497, 5.914], [0.932, 2.723, 5.801], [3.029, 6.828, 6.121], [9.424, 4.796, 9.909], [9.857, 7.902, 11.739], [9.995, 9.21, 8.805], [10.092, 8.533, 10.243], [1.069, 1.002, 12.127], [6.322, 9.556, 6.318], [4.019, 7.942, 6.737], [8.679, 4.283, 8.592], [4.94, 5.783, 10.163], [9.072, 6.524, 11.75], [1.177, 5.092, 6.601], [6.14, 9.698, 7.936], [0.122, 8.522, 5.756], [2.204, 8.394, 14.692], [4.744, 5.787, 8.599], [5.435, 4.437, 5.983], [9.903, 0.354, 8.854], [5.563, 4.593, 11.101], [5.652, 0.36, 5.658], [0.051, 3.935, 6.379], [5.135, 4.497, 12.595], [9.838, 3.474, 7.774], [5.217, 3.232, 10.216], [8.956, 8.503, 7.792], [1.196, 10.069, 12.832], [1.861, 8.612, 13.156], [6.138, 2.404, 9.189], [4.578, 7.365, 8.173], [5.369, 8.294, 5.905], [9.338, 4.465, 5.425], [7.369, 9.461, 12.098], [8.583, 6.984, 5.514], [2.973, 9.179, 6.646], [1.712, 0.786, 10.554], [1.333, 9.26, 6.603], [5.412, 1.902, 7.82], [2.093, 1.975, 12.919], [9.041, 8.372, 6.17], [4.124, 0.39, 12.749], [1.845, 1.586, 6.502], [8.833, 8.906, 12.479], [5.596, 4.886, 7.546], [3.178, 1.227, 13.912], [6.166, 9.984, 9.555], [3.397, 1.702, 6.092], [0.741, 7.627, 12.509], [3.217, 5.222, 8.285], [0.969, 8.95, 8.16], [6.674, 5.241, 5.285], [6.927, 7.523, 21.966], [1.642, 1.972, 18.009], [10.884, 5.785, 22.339], [2.409, 0.637, 15.211], [6.16, 0.426, 14.521], [9.76, 2.317, 18.72], [2.825, 9.281, 22.386], [5.63, 9.272, 22.335], [3.144, 4.025, 20.562], [0.424, 4.036, 20.376], [4.547, 9.226, 18.834], [6.96, 9.283, 18.25], [2.826, 5.775, 22.38], [8.4, 0.526, 20.575], [6.926, 0.524, 21.962], [8.072, 9.277, 22.392], [0.505, 3.865, 18.215], [0.431, 0.528, 20.379], [4.159, 0.481, 17.066], [10.876, 2.288, 22.33], [3.15, 0.526, 20.571], [9.735, 9.263, 18.792], [5.681, 7.518, 20.377], [8.402, 7.53, 20.581], [3.077, 9.39, 16.284], [2.157, 4.153, 17.032], [4.356, 7.775, 16.727], [5.673, 4.022, 20.37], [2.82, 2.28, 22.381], [6.779, 0.607, 16.364], [5.794, 0.478, 18.268], [7.128, 4.356, 16.422], [3.304, 2.306, 17.003], [0.432, 7.542, 20.386], [4.35, 5.83, 15.019], [8.396, 4.032, 20.569], [4.264, 5.775, 20.853], [8.067, 2.277, 22.381], [9.514, 5.78, 20.865], [1.676, 4.029, 21.959], [3.467, 5.728, 16.823], [5.679, 0.519, 20.374], [9.63, 0.467, 16.72], [5.629, 5.768, 22.331], [5.774, 7.632, 18.288], [7.278, 9.283, 14.528], [0.44, 7.65, 18.237], [8.434, 5.776, 17.175], [5.625, 2.276, 22.328], [7.126, 5.749, 18.658], [1.942, 6.785, 17.418], [1.682, 7.53, 21.969], [1.677, 0.529, 21.964], [4.519, 5.78, 18.586], [4.266, 9.276, 20.858], [8.072, 5.774, 22.39], [9.51, 2.281, 20.856], [6.933, 2.27, 18.3], [10.882, 9.288, 22.35], [4.26, 2.276, 20.851], [4.403, 2.361, 18.731], [7.108, 5.04, 10.979], [6.959, 7.206, 16.499], [8.668, 2.114, 13.037], [10.104, 1.459, 11.676], [6.922, 4.025, 21.958], [10.794, 0.472, 18.258], [9.518, 9.281, 20.87], [3.151, 7.528, 20.574], [5.987, 3.995, 18.28], [1.54, 9.453, 17.616], [9.964, 5.771, 18.739], [7.075, 2.332, 14.334], [3.215, 8.488, 12.209], [4.625, 3.851, 16.732], [8.333, 9.221, 16.526], [4.667, 9.639, 14.907], [9.733, 4.201, 16.764], [5.574, 3.988, 14.684], [9.633, 7.397, 16.745], [8.464, 2.338, 16.408], [5.572, 7.675, 14.792]]}, "run_times": ["melt and quench of 2 cells with the learned potential PET-MAD, 64 runs (154 atoms): 1,945 to 4,539 s each on 4 vCPUs (AMD EPYC, Intel Xeon).", "r²SCAN relaxation in VASP, 128 runs (154 atoms): 628 to 22,147 s each on 16 vCPUs (AMD EPYC, Intel Xeon).", "HSE06 single point in VASP, 4 runs (154 atoms): 990 to 1,889 s each on 16 vCPUs (AMD EPYC)."]}